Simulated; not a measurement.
{"formula": "SrRuRhB2", "space_group": "I-4m2", "property": "electric field gradients and quadrupole couplings", "method": {"name": "r²SCAN", "program": "dft", "known_error": "In our tests on 74 crystals, 83 quadrupole couplings of various elements lay typically 10% from the measured ones, and within 25% four times in five, though small ones can be far off."}, "notes": ["The gradients are for atoms at rest. Vzz is the tensor's principal value of largest size. A coupling is the size of eQVzz/h, for the isotope's tabulated quadrupole moment Q (Stone, IAEA, INDC(NDS)-0833, 2021)."], "caution": "Some of these results are doubtful; see the notes after them.", "structure": {"cell": {"a": 3.974, "c": 10.457}, "sites": [["Sr", "2a", 0, 0, 0], ["Ru", "2c", 0, 0.5, 0.25], ["Rh", "2d", 0, 0.5, 0.75], ["B", "4e", 0, 0, 0.3119]], "relaxed_in": "r²SCAN", "starting_structure": "a calculated one from the Alexandria database"}, "values": {"sites": {"Sr": {"Vzz_1e21_V_per_m2": -11.0, "asymmetry": 0.0, "isotope": "87Sr", "quadrupole_coupling_size_MHz": 81.2, "highest_NQR_line_MHz": 13.5}, "Ru": {"Vzz_1e21_V_per_m2": 12.8, "asymmetry": 0.0, "isotope": "101Ru", "quadrupole_coupling_size_MHz": 143, "highest_NQR_line_MHz": 42.8}, "Rh": {"Vzz_1e21_V_per_m2": 11.4, "asymmetry": 0.0}, "B": {"Vzz_1e21_V_per_m2": 1.6, "asymmetry": 0.23, "Vzz_axis": "along c", "isotope": "11B", "quadrupole_coupling_size_MHz": 1.57, "highest_NQR_line_MHz": 0.794}}}, "ground_state": {"method": "r²SCAN", "program": "dft", "energy_above_hull_meV_per_atom": 4, "magnetic_order": "none"}, "notes_on_the_results": {"notes": ["By Löwdin's projections, B's p orbital along the axis of Vzz holds 0.70 electrons, and the two across it 0.85 each on average. These counts move charge from anions to cations, so they compare only between sites with like neighbours, and to about 0.03 electron. In our tests an imbalance of under 0.2 electron followed the gradient poorly.", "At Sr, Ru and Rh, a coarser mesh of k-points may change the gradient by up to a quarter, or by 0.04 × 10²¹ V/m² where it is small."]}, "run_times": {"this_property": ["r²SCAN single point with electric field gradients (5 atoms, 5,400 k-points): 10 s on 16 vCPUs (AMD EPYC).", "r²SCAN single point with electric field gradients (5 atoms, 2,304 k-points): 17 s on 4 vCPUs (AMD EPYC).", "r²SCAN single point (5 atoms, 1,125 k-points): 12 s on 4 vCPUs (AMD EPYC).", "Together these used 4.6 vCPU-minutes."]}}